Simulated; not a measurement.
{"formula": "Ag2CdSiTe2Se2", "space_group": "Fmm2", "property": "lattice thermal conductivity", "of": {"temperature_K": 600}, "method": {"name": "the phonons' Boltzmann equation with three-phonon, four-phonon and isotope scattering, and wave-like tunnelling between branches, on forces from r²SCAN+rVV10", "program": "The DFT code, phono3py 4.13 and FourPhonon 1.3, with our own scripts for the force constants", "known_error": "In our tests near 300 K, some in PBEsol, crystals that were too anharmonic for this method or had imaginary modes came out at 0.3 to 4 times the measured value."}, "notes": ["Te and Se are ordered here on sites with like surroundings, over which a real sample may mix them at random. The conductivity is the ordered model's. Scattering by disorder is left out, so the disordered alloy's may be several times lower, above all where it mixes unlike masses.", "Wavevectors q are in the reciprocal axes of the conventional cell.", "The values leave out spin–orbit coupling.", "The remaining notes are on the crystal's structure and ground state.", "r²SCAN+rVV10 puts Cu's and Ag's filled d levels too high, so such a compound's gap is typically 0.6 to 1.1 eV too narrow, and can close."], "caution": "Some of these results are doubtful; see the notes after them.", "structure": {"cell": {"a": 8.439, "b": 8.712, "c": 12.215}, "sites": [["Ag", "8b", 0.25, 0.25, 0], ["Cd", "4a", 0, 0, 0.2311], ["Si", "4a", 0, 0, 0.7289], ["Te", "8c", 0, 0.2275, 0.8553], ["Se", "8d", 0.2205, 0, 0.6175]], "relaxed_in": "r²SCAN+rVV10", "starting_structure": "a calculated one from the Open Quantum Materials Database"}, "values": {"conductivity_W_per_m_K": null}, "ground_state": {"method": "r²SCAN+rVV10", "program": "dft", "energy_above_hull_meV_per_atom": 70, "magnetic_order": "none"}, "notes_on_the_results": {"notes": ["The conductivity isn't settled, since in displacements as large as thermal motion's at 600 K the cubic forces are 32.0% of the harmonic ones, and we trust force constants of the lattice at rest only up to 30%. The fitted force constants give no imaginary phonon.", "Its phonons' widths are on average 18.8% of their frequencies, counting none as over 100%, where we trust this perturbation theory only up to 8%. Without four-phonon scattering, whose calculated rates are unsure once they are so high, the mean width would be 10.8%. The solution itself came to 0.32 W/(m K), as a mean over directions. That and the figures below may be far off, and count as no values. In our tests, crystals that were too anharmonic mostly came out at 0.4 to 0.9 times their measured conductivities, but CuI at 4 times. The force constants were fitted to the forces in 178 randomly displaced supercells, with Born charges found by perturbation theory with r²SCAN.", "By direction, the solution came to 0.36 W/(m K) along a, 0.34 along b and 0.26 along c.", "The heat capacity is 1.46 MJ/(m³ K). In displacements as large as classical thermal motion's, the cubic forces are 32% of the harmonic ones. The strongest bonds set that figure, which says little of a loosely held atom. Over all the modes, most of which carry little heat, the phonons' widths are on average 18.8% of their frequencies, and would be 10.8% without four-phonon scattering. Four-phonon collisions make 43% of the scattering of those that carry the heat.", "Half of the heat is carried by phonons below 27 cm⁻¹, and nine tenths below 89, in a spectrum that reaches 389 and whose widest gap runs from 191 to 340. Half is carried by free paths of over 1.6 nm, in modes that hold 1.4% of the heat capacity. Half is carried by phonons that are faster than 1.2 km/s, and half by those that live longer than 1.1 ps. These medians follow whichever modes still carry the heat, so more scattering can raise them.", "By frequency, in steps of 20 cm⁻¹ from zero, the shares of the heat are 38, 25, 13, 10, 6, 3 and 1%, with 5% above 140. By branch, counted from the lowest at each wavevector, the first 6 carry 18, 25, 7, 5, 6 and 8%, and the other 18 together 30%.", "These are the 8 modes with the largest shares of the heat on this mesh of 1,260 wavevectors, each with its number of equivalent wavevectors, its frequency, speed and lifetime, and their joint share: branch 1 at q = (1/9, 0, 0), ×2, 5 cm⁻¹, 1.2 km/s, 85 ps, 3.6%; branch 2 at q = (1/9, 0, 0), ×2, 9 cm⁻¹, 2.0 km/s, 26 ps, 3.2%; branch 2 at q = (1/9, 1/7, 0), ×4, 12 cm⁻¹, 1.7 km/s, 15 ps, 3.0%; branch 2 at q = (0, 1/7, 0), ×2, 10 cm⁻¹, 1.9 km/s, 17 ps, 2.6%; branch 2 at q = (0, 1/7, 1/5), ×4, 11 cm⁻¹, 1.2 km/s, 19 ps, 2.1%; branch 1 at q = (1/9, 1/7, 1/5), ×8, 11 cm⁻¹, 1.2 km/s, 12 ps, 2.0%; branch 1 at q = (1/9, 0, 1/5), ×4, 9 cm⁻¹, 1.4 km/s, 14 ps, 1.9%; branch 4 at q = (0, 1/7, 0), ×2, 20 cm⁻¹, 3.5 km/s, 3.4 ps, 1.7%. The modes nearest Γ also stand for the longer waves that the mesh misses, so their shares, and those of the lowest frequencies, depend on the mesh. The four-phonon rates are sampled at random, so the lifetime and share of a mode that is scattered mostly that way can be far off.", "It would be 49% higher without four-phonon scattering, the same with one isotope of each element, and the same by relaxation times, which treat every collision as resisting the flow. Tunnelling between modes gives 57% of it, or 0.18 W/(m K), which is left out of the shares of the heat above. Our own correction for the longest sound waves, which phono3py's mesh samples poorly, gives 5% of the conductivity. In grains of 100 nm, whose walls scatter every phonon, it is 0.31 W/(m K), or 97% as much. That includes 0.18 W/(m K) of tunnelling, which was calculated again with the walls' scattering added to the modes' widths. Of the heat in those grains, tunnelling aside, half is carried below 31 cm⁻¹ and nine tenths below 91, and the lowest three branches carry 47%. With tunnelling, the conductivity within such a grain is 0.34 W/(m K) along a, 0.33 along b and 0.25 along c. Tunnelling isn't calculated again for the mean values without four-phonon scattering and with one isotope of each element, but is held at 0.18 W/(m K).", "By the fitted force constants, the lowest optical mode at Γ is 18 cm⁻¹, moving the atoms mostly along a, with 38% of its kinetic energy on Cd, 27% on Ag, 23% on Se and 11% on Te; and the lowest mode of the waves that double the cell, at the zone-boundary point q = (0, 1, 0), is 14 cm⁻¹, with 60% of its kinetic energy on Ag and 32% on Te. Under 40 cm⁻¹ the fit can be off by tens of cm⁻¹, and can hide a weak instability. A mode can be low because its atoms are heavy, so these shares needn't show which atom is held most loosely.", "At 600 K its phonons are strongly damped. Heat then also shifts their frequencies, which is left out, and can change the value by a third or more.", "A separate calculation of its harmonic spectrum, by frozen waves, found no imaginary mode at its own wavevectors."]}, "run_times": {"this_property": ["Drawing of randomly displaced supercells: 1 s on 4 vCPUs (Intel Xeon).", "r²SCAN+rVV10 single point, 182 runs: from 13 s (24 atoms, 32 k-points) to 2.4 min (40 atoms, 32 k-points) on 16 vCPUs, summing to 1.7 h.", "r²SCAN DFPT permittivity and Born charges with their ground state (8 atoms, 180 k-points, further k-points of its own for the field's response): 79 s on 16 vCPUs (AMD EPYC).", "phono3py and FourPhonon, phonon Boltzmann transport with three-phonon scattering and randomly sampled four-phonon processes, after a fit of force constants to given forces (8 atoms, 1,260 three-phonon q-points): 3.2 min on 16 vCPUs (Intel Xeon).", "Together these used 28 vCPU-hours."]}}